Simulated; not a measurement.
{"formula": "Sc3Sn7", "space_group": "Cmmm", "property": "Bader charges", "method": {"name": "r²SCAN, with Bader's analysis of the density", "program": "our DFT code", "known_error": "In our tests on over 100 crystals, our DFT code's and VASP's mean charges of an element differed by 0.01 e in the median, and by about 0.3 e at most, in perchlorates, where our DFT code's match a calculation with all the electrons."}, "notes": ["Sites are numbered by element in the order of the structure's list, and are given only where an element's atoms differ by 0.05 e or more.", "A Bader charge is not an oxidation state: in a salt it's usually smaller, and in an alloy it also counts how the atoms share the space.", "Our own script averages the atoms' charges, and gives any maximum of the density on a bond between two like atoms of a non-metal or metalloid to those atoms.", "Electrons between the atoms, as in an electride, count as an atom's unless the density has a maximum there.", "The values leave out spin–orbit coupling.", "The remaining notes are on the crystal's structure and ground state.", "r²SCAN puts grey tin, the reference for Sn, about 0.1 eV per atom too far below white tin, the metal (against the real difference in Mehl et al., arXiv:2010.07168). So a metal's formation energy can be about 0.1 eV too high for each Sn atom, as our fit to measured intermetallics also finds, with a wide scatter. That changes its energy above the hull only where elemental Sn is a competing phase."], "values": {"mean_charges_e": {"Sc": 1.42, "Sn": -0.61}, "charges_of_unlike_sites_e": {"Sn1": -0.59, "Sn2": -0.94, "Sn3": -0.45, "Sn4": -0.45}, "mean_basin_volumes_Å3": {"Sc": 13.1, "Sn": 28.3}}, "structure": {"cell": {"a": 4.297, "b": 25.705, "c": 4.299}, "sites": [["Sc", "2a", 0, 0, 0], ["Sc", "4j", 0, 0.3106, 0.5], ["Sn", "2c", 0.5, 0, 0.5], ["Sn", "4i", 0, 0.211, 0], ["Sn", "4i", 0, 0.4019, 0], ["Sn", "4j", 0, 0.098, 0.5]], "relaxed_in": "r²SCAN", "starting_structure": "a calculated one, made by putting other elements into a structure from the Materials Project or the Crystallography Open Database and relaxing it with the learned potential PET-OMat"}, "ground_state": {"method": "r²SCAN", "program": "our DFT code", "energy_above_hull_meV_per_atom": 44, "magnetic_order": "none"}, "run_times": {"this_property": ["Our DFT code, r²SCAN single point with Bader charges (10 atoms, 480 k-points): 12 s on 16 vCPUs (AMD EPYC)."]}}